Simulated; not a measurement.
{"title": "Selective deposition: binding and first reactions of Hf(OiPr)₄ [tetraisopropoxohafnium] on Si(100)-(2×1), with one H on each dimer atom", "notation": "A star marks what is bound to the surface. OiPr is isopropoxo.", "series": [{"series": "Selective deposition: Hf(OiPr)₄ [tetraisopropoxohafnium] on each surface", "what_changes": "the surface"}, {"series": "Selective deposition: each precursor on Si(100)-(2×1), with one H on each dimer atom", "what_changes": "the precursor"}], "method": {"slab": "The slab was cut from the bulk crystal, with 7 atomic layers and an H-capped back. The lowest 2 layers and their H are held. Its pattern was then repeated in a wider cell. For this record DFT relaxed all but the 64 held atoms of the slab's 160 (Si₁₁₂H₄₈), in a periodic cell of 15.37 by 15.37 Å at 90° (2.36 nm²) that is 32.5 Å high.", "dft": "Plane-wave PAW DFT, with a cutoff of 540 eV (around which the plane waves fade out), a 2×2 mesh of k-points shifted from Γ by 0.5 and 0.5 of a step, Gaussian smearing of 0.01 eV and a dipole correction. Each gas is one molecule in a box, at the same cutoff. Structures were converged on r²SCAN+rVV10's own forces, to 0.03 eV/Å unless a doubt says otherwise, by our optimiser, in which a learned potential only chooses the next point. Each energy is then a single point with a search for lower electronic states, magnetic ones included. The values in HSE06-D3(BJ), optB88-vdW, rev-vdW-DF2 and ωB97M-V are such single points on r²SCAN+rVV10's structures, and not those methods' own minima or saddles. The values on a finer k-mesh are single points on the same structures.", "search_for_poses": "Poses of the whole molecule were proposed by the learned potential PET-MAD-S 1.6.0 and another learned potential, from 240 starts and by brief heating. DFT relaxed 6 of the lowest. The bound state is the lowest that stayed whole, of those and of the reactions' own starts, and a lower one may exist.", "search_for_reactions": "The sorts of reaction were chosen by rule, from the molecule's groups and the face's sites. Each was searched with the potential PET-MAD (PET-MAD-S 1.6, learned from r²SCAN without spin), with D3(BJ) added, from many docked starts at a few sites of each kind and from the lowest poses, by climbing from half-made bonds and by driving them. A second search with a learned potential proposed further paths. DFT followed the likeliest paths of the likeliest sorts, going by their tops and by how firmly their products are held. A product is its own path's, and a lower one may lie at another site. A saddle has a negative curvature in DFT, and was followed down on both sides. No barrier was searched for between the gas, the bound state and a path's own start. A lower path, or another reaction altogether, may exist.", "warnings": "The optimiser's points go through the program's interface for dynamics, which can warn of a trajectory's energy whenever the search jumps to an unrelated structure. A real change of electronic state at a given structure shows against its single point, and is then listed as a doubt.", "states": "All of these are r²SCAN+rVV10's, unless a key names another method. An atom's number is its place in the cell, and a bonded neighbour is any atom within about 1.3 times the sum of the covalent radii, which at a saddle can be a mere contact. Energies count from the surface before the step, with any arriving gas far away. An imaginary wavenumber is from DFT's curvature along a direction that the optimiser's model gave, so its size is a lower limit. Bader's charges are left out where their basins were doubtful, and on a slab with covalent bonds between like atoms, where their signs can mislead. Löwdin's are on another scale, and are too positive by the electrons that their orbitals miss, as their mean shows. A slab's gap and edges are those of the whole thin slab at its k-points, surface states and underside included, so they aren't the material's own. Those points omit Γ, so they can overstate even the slab's gap, and serve only to compare states. Where a molecule has no bound empty level, its LUMO is a state of its box. The dipole is the whole cell's, and is positive where its positive end is on top. Lists of vibrations hold the other atoms still, and so can give a smaller imaginary one. Positions are those of the molecule and the atoms that hold it, with the vacuum along +z."}, "known_errors": ["This method's transition states missed our check against measurements: r²SCAN+rVV10 put 18 of 19, mostly of small molecules on silicon and metals, lower against the gas than experiments do, and was off by 0.38 eV on average (76% of their mean size, or 3.7 decades in a rate at 250 °C), and rev-vdW-DF2 by 0.30 eV (59%). A second check judged r²SCAN+rVV10's mean errors by pass marks that we fixed beforehand. Its measurements are mostly of small molecules, and its desorptions mostly of weakly bound ones, near 200 K. The 55 free-energy barriers to desorption from metals were 22% off, mostly too high, which passes, but is no better than guessing one value for all (rev-vdW-DF2 was 30% off, mostly too low, and misses). Without Au and Ag r²SCAN+rVV10's error is 32%, which would miss. The 31 on bare oxides and graphite were 18% off, which passes (rev-vdW-DF2 was 29% off, and misses). The 20 prefactors of desorption were 1.5 decades off, mostly too high, which only just passes, but is no better than guessing one value for all. The 16 free-energy barriers to a first reaction on metals were 26% off, mostly too low, which misses (rev-vdW-DF2 was 26% off, mostly too low, and misses). The 14 free-energy barriers to a layer's decomposition on metals were 51% off, mostly too high, which misses, and is no better than guessing one value for all (rev-vdW-DF2 was 50% off, and misses). The worst was four times too high, in a perfect layer that left its fragments no free site, and 3 more layers gave no value. The 10 chances that a precursor reacts at a collision were 4.2 decades off, too high in 8, which misses, and is no better than guessing one value for all (rev-vdW-DF2 was 4.0 decades off, too high in 8, and misses). About half of those references are our estimates from the dose that saturates a face, whereas the calculation is for its best site. The 12 chances that H₂ or CH₄ reacts at a collision with a metal were 1.6 decades off, too high in 12, which passes (rev-vdW-DF2 was 1.0 decades off, too high in 10, and passes). The 43 full layers' densities were 27% off, which misses. On metals the outcome was right for 42 of 43 molecules that react on heating, and 18 of 27 that leave whole, which misses. Another 5 of its slowest cases hadn't ended. No rate was checked for a precursor of Mo, Ru or Hf, on a native oxide, or for any precursor on a layer.", "In r²SCAN+rVV10, 39 bound states moved by 0.02 eV on average (1% of the binding), and by 0.2 eV at most. The tops of 34 fastest reactions moved by 0.11 eV (11% of the barrier): four were lower by 0.1 to 0.5 eV, and three were higher, the worst by 0.8 and 1.2 eV. Once a slower reaction's top fell by 0.5 eV, which made it the fastest. Both searches share their potentials and their rules for sites, so they can miss the same path.", "Outside the rates, energies are electronic ones, extrapolated to no smearing, with no zero-point, thermal or entropy terms and no spin–orbit coupling. They hold for this slab and coverage, and the slab's size wasn't varied for this case.", "The face is one ideal slab, without steps, defects or impurities other than any that its description names, and it carries one such molecule in each cell.", "These are calculated steps on ideal slabs, and no forecast of whether or where a film grows, even where the methods agree. A rule that we built on such steps called 22 of 50 published cases of selective deposition rightly (44%), where always saying “no selectivity” gets 25.", "Our H-terminated Si(100) is taken to keep all its H, but a dimer's loss of H₂ costs only 2.2 eV on average in r²SCAN+rVV10. So a hot face has some bare dimers, whose reactions are left out, and can outweigh those that are given."], "doubts": ["This is the flat monohydride, whereas a wafer that was last cleaned in HF is rougher and richer in H."], "binding": {"value": {"quantity": "adsorption energy, which is negative where it binds. With its sign turned it's the barrier to desorption, if none lies in the way of adsorption", "eV": {"r²SCAN+rVV10": -0.75, "HSE06-D3(BJ)": -0.94, "optB88-vdW": -1.04, "rev-vdW-DF2": -0.73, "ωB97M-V": -0.92, "r²SCAN+rVV10 on a finer k-mesh": -0.75}, "agreement": "The slab's 5 methods with dispersion agree on the sign, and span 0.31 eV, or 41% of r²SCAN+rVV10's value."}, "relaxed_poses_above_the_lowest_in_r²SCAN+rVV10_eV": "0.00, 0.01, 0.07, 0.12, 0.30 (it reacted), 0.31 (it reacted). These are the relaxations' own energies, before any search for a lower magnetic state.", "held_by": "no bond or hydrogen bond, going by distances", "shortest_distances_Å": {"its Hf to the face's H": 3.42}, "states": {"the surface alone": {"bonded_neighbours_Å": {"H145": "Si97 1.49", "H156": "Si108 1.49"}, "loewdin_charges_e": {"H145": -0.04, "H156": -0.04, "mean of all atoms": 0.04}, "gap_eV": {"r²SCAN+rVV10": 1.99, "HSE06-D3(BJ)": 2.42}, "band_edges_from_the_vacuum_eV": {"r²SCAN+rVV10": {"highest_filled": -5.39, "lowest_empty": -3.4}, "HSE06-D3(BJ)": {"highest_filled": -5.63, "lowest_empty": -3.21}}, "dipole_e_Å": 0.08}, "the free molecule": {"bonded_neighbours_Å": {"Hf161": "O176 1.92, O187 1.92, O198 1.92, O165 1.92", "O176": "C174 1.40, Hf161 1.92"}, "loewdin_charges_e": {"Hf161": 1.49, "O176": -0.55, "mean of all atoms": 0.04}, "homo_lumo_gap_eV": {"r²SCAN+rVV10": 5.94, "HSE06-D3(BJ)": 6.44}}, "the bound molecule": {"bonded_neighbours_Å": {"H145": "Si97 1.49", "H156": "Si108 1.49", "Hf161": "O187 1.91, O198 1.91, O165 1.94, O176 1.94", "O176": "C174 1.41, Hf161 1.94"}, "loewdin_charges_e": {"H145": -0.05, "H156": -0.04, "Hf161": 1.49, "O176": -0.55, "mean of all atoms": 0.04}, "gap_eV": {"r²SCAN+rVV10": 1.98, "HSE06-D3(BJ)": 2.42}, "dipole_e_Å": 0.52}}, "vibrations": {"method": "r²SCAN+rVV10, harmonic, with imaginary wavenumbers written as negative", "moving_atoms": "C12H28HfO4", "zero_point_energy_less_the_reactants_eV": 0.02, "wavenumbers_per_cm": [3106, 3103, 3102, 3102, 3100, 3099, 3097, 3097, 3093, 3093, 3090, 3089, 3088, 3085, 3079, 3079, 3017, 3016, 3013, 3012, 3012, 3009, 3003, 3003, 2960, 2951, 2924, 2919, 1500, 1496, 1493, 1491, 1485, 1482, 1482, 1480, 1475, 1472, 1472, 1469, 1468, 1467, 1466, 1464, 1396, 1393, 1392, 1392, 1379, 1377, 1375, 1374, 1364, 1361, 1356, 1355, 1353, 1352, 1347, 1346, 1212, 1184, 1181, 1179, 1177, 1160, 1152, 1148, 1148, 1146, 1144, 1144, 1051, 1037, 1013, 1007, 935, 934, 932, 932, 920, 918, 917, 916, 861, 858, 852, 850, 552, 546, 541, 536, 486, 475, 451, 439, 433, 426, 416, 410, 354, 342, 320, 304, 296, 288, 283, 279, 259, 250, 245, 241, 176, 170, 147, 142, 123, 89, 82, 80, 73, 68, 65, 56, 53, 46, 40, 33, 31, 26, 23, 19, 13, 12, -8]}, "positions_Å": "Si97 5.77 1.20 14.95; Si108 5.78 6.49 14.94; H145 5.78 1.72 16.34; H156 5.82 5.96 16.33; Hf161 7.49 3.27 18.88; C162 10.71 4.28 20.06; C163 10.42 4.53 18.59; C164 11.36 3.75 17.69; O165 9.08 4.20 18.29; H166 11.73 4.59 20.32; H167 10.62 3.21 20.28; H168 10.01 4.82 20.69; H169 10.55 5.61 18.39; H170 11.25 2.68 17.87; H171 12.40 4.03 17.87; H172 11.13 3.94 16.64; C173 3.94 2.82 18.63; C174 4.52 4.07 17.99; C175 4.08 5.33 18.71; O176 5.93 4.00 17.98; H177 4.28 1.92 18.11; H178 2.85 2.84 18.62; H179 4.27 2.76 19.68; H180 4.18 4.12 16.94; H181 4.49 6.22 18.23; H182 4.43 5.30 19.75; H183 2.99 5.41 18.72; C184 5.76 3.15 22.59; C185 7.22 3.26 22.16; C186 8.01 2.01 22.51; O187 7.28 3.48 20.77; H188 5.30 2.28 22.11; H189 5.21 4.04 22.29; H190 5.69 3.03 23.67; H191 7.67 4.12 22.65; H192 7.58 1.14 22.01; H193 9.05 2.11 22.19; H194 8.00 1.84 23.59; C195 6.59 -0.68 19.02; C196 7.77 0.01 18.37; C197 9.10 -0.44 18.97; O198 7.64 1.40 18.51; H199 5.65 -0.33 18.58; H200 6.57 -0.46 20.09; H201 6.64 -1.77 18.89; H202 7.77 -0.23 17.30; H203 9.93 0.06 18.47; H204 9.23 -1.52 18.86; H205 9.13 -0.19 20.03"}, "reactions": [{"sort": "a swap of its OiPr for the hydrogen of the face's Si–H", "equation": "Si–H* + Hf(OiPr)₄ → Si–OiPr* + HfH(OiPr)₃", "reacting_bonds": {"where_the_path's_search_began": "at a SiH bonded to three Si", "bonds_to_form": ["Si105–O165", "Hf161–H153"], "bonds_to_break": ["Si105–H153"], "bonds_free_to_break_or_stay": ["Hf161–O165"]}, "outcome": "One saddle was found on the path.", "values": [{"quantity": "barrier, from the bound molecule to the highest saddle", "eV": {"r²SCAN+rVV10": 0.91, "HSE06-D3(BJ)": 0.99, "optB88-vdW": 0.92, "rev-vdW-DF2": 0.91, "ωB97M-V": 0.98, "r²SCAN+rVV10 on a finer k-mesh": 0.91}, "agreement": "The slab's 5 methods with dispersion span 0.08 eV, or 9% of r²SCAN+rVV10's value."}, {"quantity": "energy of the highest saddle, from the reactants apart", "eV": {"r²SCAN+rVV10": 0.16, "HSE06-D3(BJ)": 0.05, "optB88-vdW": -0.11, "rev-vdW-DF2": 0.18, "ωB97M-V": 0.06, "r²SCAN+rVV10 on a finer k-mesh": 0.16}, "agreement": "The slab's 5 methods with dispersion disagree on the sign, and span 0.29 eV, or 181% of r²SCAN+rVV10's value."}, {"quantity": "reaction energy with all the products on the surface, from the reactants apart", "eV": {"r²SCAN+rVV10": -0.44, "HSE06-D3(BJ)": -0.64, "optB88-vdW": -0.68, "rev-vdW-DF2": -0.36, "ωB97M-V": -0.69, "r²SCAN+rVV10 on a finer k-mesh": -0.44}, "agreement": "The slab's 5 methods with dispersion agree on the sign, and span 0.33 eV, or 75% of r²SCAN+rVV10's value."}, {"quantity": "reaction energy with the by-product in the gas, from the reactants apart", "eV": {"r²SCAN+rVV10": 0.69, "HSE06-D3(BJ)": 0.63, "optB88-vdW": 0.56, "rev-vdW-DF2": 0.62, "ωB97M-V": 0.57, "r²SCAN+rVV10 on a finer k-mesh": 0.69}, "agreement": "The slab's 5 methods with dispersion agree on the sign, and span 0.13 eV, or 19% of r²SCAN+rVV10's value."}, {"quantity": "desorption energy of the by-product, which includes the surface's relaxation afterwards, with no barrier searched for", "eV": {"r²SCAN+rVV10": 1.13, "HSE06-D3(BJ)": 1.27, "optB88-vdW": 1.24, "rev-vdW-DF2": 0.99, "ωB97M-V": 1.26, "r²SCAN+rVV10 on a finer k-mesh": 1.13}, "agreement": "The slab's 5 methods with dispersion agree on the sign, and span 0.28 eV, or 25% of r²SCAN+rVV10's value."}], "states": [{"state": "the path's start", "is": "a minimum", "energy_eV": -0.75, "lengths_Å": {"Si105–O165": 3.83, "Hf161–H153": 3.39, "Si105–H153": 1.49, "Hf161–O165": 1.94}, "bonded_neighbours_Å": {"Si105": "H153 1.49, Si95 2.36, Si89 2.36, Si103 2.41", "H153": "Si105 1.49", "Hf161": "O187 1.91, O176 1.92, O165 1.94, O198 1.94", "O165": "C163 1.41, Hf161 1.94"}, "loewdin_charges_e": {"Si105": 0.15, "H153": -0.06, "Hf161": 1.48, "O165": -0.55, "mean of all atoms": 0.04}, "gap_eV": {"r²SCAN+rVV10": 1.98, "HSE06-D3(BJ)": 2.42}, "dipole_e_Å": 0.41}, {"state": "the saddle", "is": "a saddle", "energy_eV": 0.16, "lengths_Å": {"Si105–O165": 2.07, "Hf161–H153": 2.68, "Si105–H153": 1.53, "Hf161–O165": 2.08}, "angles_deg": {"H153–Si105–O165": 77, "Hf161–O165–Si105": 105, "Si105–H153–Hf161": 99, "O165–Hf161–H153": 56}, "imaginary_wavenumber_per_cm": 81, "bonded_neighbours_Å": {"Si105": "H153 1.53, O165 2.07, Si103 2.41, Si95 2.42, Si89 2.46", "H153": "Si105 1.53", "Hf161": "O187 1.90, O198 1.91, O176 1.91, O165 2.08", "O165": "C163 1.46, Si105 2.07, Hf161 2.08"}, "loewdin_charges_e": {"Si105": 0.32, "H153": -0.15, "Hf161": 1.48, "O165": -0.56, "mean of all atoms": 0.04}, "gap_eV": {"r²SCAN+rVV10": 1.81, "HSE06-D3(BJ)": 2.23}, "dipole_e_Å": 0.91}, {"state": "the path's end", "is": "a minimum", "energy_eV": -0.44, "lengths_Å": {"Si105–O165": 1.7, "Hf161–H153": 1.93, "Si105–H153": 2.54, "Hf161–O165": 2.35}, "bonded_neighbours_Å": {"Si105": "O165 1.70, Si95 2.36, Si89 2.37, Si103 2.39", "H153": "Hf161 1.93", "Hf161": "O187 1.91, O176 1.93, O198 1.94, O165 2.35, H153 1.93, Si103 3.33", "O165": "C163 1.47, Si105 1.70, Hf161 2.35"}, "loewdin_charges_e": {"Si105": 0.56, "H153": -0.33, "Hf161": 1.35, "O165": -0.56, "mean of all atoms": 0.04}, "gap_eV": {"r²SCAN+rVV10": 1.94, "HSE06-D3(BJ)": 2.38}, "dipole_e_Å": 0.45, "other_bonds_since_the_reactants": "Si103–Hf161 formed"}, {"state": "the surface after the step", "is": "a minimum", "lengths_Å": {"Si105–O165": 1.65}, "bonded_neighbours_Å": {"Si105": "O165 1.65, Si89 2.37, Si95 2.37, Si103 2.41", "O165": "C163 1.44, Si105 1.65"}, "loewdin_charges_e": {"Si105": 0.62, "O165": -0.58, "mean of all atoms": 0.04}, "gap_eV": {"r²SCAN+rVV10": 1.98, "HSE06-D3(BJ)": 2.41}, "band_edges_from_the_vacuum_eV": {"r²SCAN+rVV10": {"highest_filled": -5.31, "lowest_empty": -3.33}, "HSE06-D3(BJ)": {"highest_filled": -5.56, "lowest_empty": -3.15}}, "dipole_e_Å": 0.17}, {"state": "the leaving gas", "is": "a molecule of HfC₉H₂₂O₃", "lengths_Å": {"Hf161–H153": 1.85}, "bonded_neighbours_Å": {"H153": "Hf161 1.85", "Hf161": "H153 1.85, O187 1.91, O198 1.91, O176 1.91"}, "loewdin_charges_e": {"H153": -0.33, "Hf161": 1.37, "mean of all atoms": 0.04}, "homo_lumo_gap_eV": {"r²SCAN+rVV10": 6.13, "HSE06-D3(BJ)": 6.49}}], "vibrations_at_its_top": {"method": "r²SCAN+rVV10, harmonic, with imaginary wavenumbers written as negative", "moving_atoms": "C12H29HfO4Si2", "zero_point_energy_less_the_reactants_eV": 0.04, "wavenumbers_per_cm": [3120, 3111, 3109, 3109, 3106, 3106, 3103, 3102, 3100, 3098, 3097, 3096, 3092, 3090, 3087, 3080, 3025, 3019, 3019, 3017, 3015, 3013, 3012, 3002, 2983, 2977, 2964, 2953, 1887, 1502, 1499, 1495, 1493, 1489, 1486, 1484, 1481, 1478, 1474, 1473, 1472, 1471, 1468, 1467, 1463, 1402, 1398, 1396, 1395, 1384, 1381, 1380, 1379, 1369, 1365, 1362, 1360, 1358, 1356, 1350, 1346, 1191, 1190, 1184, 1180, 1177, 1152, 1151, 1150, 1149, 1146, 1142, 1117, 1054, 1042, 1024, 1015, 938, 937, 937, 936, 923, 921, 921, 919, 909, 866, 860, 855, 813, 649, 569, 551, 539, 507, 481, 472, 467, 442, 425, 422, 414, 409, 389, 377, 365, 345, 342, 332, 307, 290, 288, 286, 273, 270, 270, 250, 246, 239, 225, 195, 175, 163, 151, 143, 136, 117, 89, 87, 83, 73, 66, 61, 57, 46, 46, 42, 38, 28, 21, 17, 14, -5, -84]}, "positions_Å": {"the saddle": "Si89 3.78 13.57 13.85; Si95 0.04 13.59 13.74; Si103 1.92 16.65 14.92; Si105 1.84 14.25 15.20; H153 0.84 14.36 16.36; Hf161 2.56 14.93 18.34; C162 4.02 11.57 17.67; C163 2.79 12.14 17.00; C164 1.51 11.84 17.77; O165 2.95 13.57 16.81; H166 3.91 10.49 17.78; H167 4.15 12.01 18.67; H168 4.91 11.77 17.08; H169 2.71 11.71 15.99; H170 1.55 12.30 18.77; H171 1.39 10.77 17.91; H172 0.63 12.22 17.25; C173 2.93 15.23 21.98; C174 3.26 13.91 21.30; C175 2.29 12.81 21.69; O176 3.25 14.08 19.90; H177 3.63 16.01 21.67; H178 2.97 15.14 23.06; H179 1.92 15.55 21.69; H180 4.28 13.61 21.59; H181 2.55 11.88 21.18; H182 1.28 13.09 21.40; H183 2.31 12.64 22.76; C184 -1.26 14.51 19.69; C185 -0.63 15.57 18.80; C186 -0.96 16.98 19.24; O187 0.78 15.40 18.80; H188 -0.93 14.63 20.72; H189 -0.98 13.51 19.35; H190 -2.35 14.59 19.66; H191 -0.97 15.42 17.77; H192 -0.50 17.71 18.58; H193 -2.04 17.14 19.23; H194 -0.60 17.15 20.26; C195 5.18 18.02 19.03; C196 3.90 17.88 18.23; C197 2.73 18.58 18.89; O198 3.61 16.50 18.06; H199 5.99 17.47 18.56; H200 5.03 17.63 20.04; H201 5.47 19.07 19.11; H202 4.05 18.30 17.23; H203 1.82 18.47 18.29; H204 2.93 19.65 19.00; H205 2.54 18.16 19.88", "the surface after the step": "Si89 3.83 13.56 13.74; Si95 0.01 13.56 13.74; Si103 1.92 16.61 14.95; Si105 1.92 14.21 14.98; C162 2.91 12.27 18.18; C163 2.02 12.36 16.96; C164 0.61 11.86 17.23; O165 1.95 13.74 16.56; H166 3.02 11.23 18.49; H167 2.48 12.85 19.00; H168 3.90 12.67 17.95; H169 2.46 11.77 16.14; H170 0.13 12.50 17.97; H171 0.63 10.84 17.62; H172 0.00 11.86 16.33"}}, {"sort": "a reaction in which the face's Si–H bond parts", "equation": "Hf(OiPr)₄ → HfC₁₂H₂₈O₄(H)*, with what it took from the face in brackets", "reacting_bonds": {"where_the_path's_search_began": "as in a pose that reacted while it was relaxed", "bonds_to_form": ["O198–Si97"], "bonds_to_break": ["Si97–H145"], "pairs_that_the_search_drew_together": ["Hf161–H145"]}, "outcome": "One saddle was found on the path.", "doubts": ["Some of these results are doubtful; see the notes after them."], "values": [{"quantity": "barrier, from the bound molecule to the highest saddle", "eV": {"r²SCAN+rVV10": 0.9, "HSE06-D3(BJ)": 0.98, "optB88-vdW": 0.91, "rev-vdW-DF2": 0.9, "ωB97M-V": 0.97, "r²SCAN+rVV10 on a finer k-mesh": 0.9}, "agreement": "The slab's 5 methods with dispersion span 0.08 eV, or 9% of r²SCAN+rVV10's value."}, {"quantity": "energy of the highest saddle, from the reactants apart", "eV": {"r²SCAN+rVV10": 0.15, "HSE06-D3(BJ)": 0.04, "optB88-vdW": -0.12, "rev-vdW-DF2": 0.17, "ωB97M-V": 0.06, "r²SCAN+rVV10 on a finer k-mesh": 0.15}, "agreement": "The slab's 5 methods with dispersion disagree on the sign, and span 0.29 eV, or 193% of r²SCAN+rVV10's value."}, {"quantity": "reaction energy with all the products on the surface, from the reactants apart", "eV": {"r²SCAN+rVV10": -0.44, "HSE06-D3(BJ)": -0.64, "optB88-vdW": -0.68, "rev-vdW-DF2": -0.36, "ωB97M-V": -0.7, "r²SCAN+rVV10 on a finer k-mesh": -0.44}, "agreement": "The slab's 5 methods with dispersion agree on the sign, and span 0.34 eV, or 77% of r²SCAN+rVV10's value."}], "states": [{"state": "the saddle", "is": "a saddle", "energy_eV": 0.15, "lengths_Å": {"O198–Si97": 2.04, "Si97–H145": 1.53, "Hf161–H145": 2.73}, "angles_deg": {"H145–Si97–O198": 78}, "imaginary_wavenumber_per_cm": 70, "bonded_neighbours_Å": {"Si97": "H145 1.53, O198 2.04, Si107 2.41, Si81 2.42, Si87 2.46", "H145": "Si97 1.53", "Hf161": "O187 1.90, O176 1.91, O165 1.91, O198 2.08", "O198": "C196 1.46, Si97 2.04, Hf161 2.08"}, "loewdin_charges_e": {"Si97": 0.32, "H145": -0.15, "Hf161": 1.49, "O198": -0.56, "mean of all atoms": 0.04}, "gap_eV": {"r²SCAN+rVV10": 1.79, "HSE06-D3(BJ)": 2.21}, "dipole_e_Å": 0.89}, {"state": "the path's end", "is": "a minimum", "energy_eV": -0.44, "lengths_Å": {"O198–Si97": 1.7, "Si97–H145": 2.55, "Hf161–H145": 1.93}, "bonded_neighbours_Å": {"Si97": "O198 1.70, Si81 2.36, Si87 2.37, Si107 2.39", "H145": "Hf161 1.93", "Hf161": "O187 1.91, O165 1.93, O176 1.94, O198 2.35, H145 1.93, Si107 3.33", "O198": "C196 1.47, Si97 1.70, Hf161 2.35"}, "loewdin_charges_e": {"Si97": 0.56, "H145": -0.33, "Hf161": 1.35, "O198": -0.56, "mean of all atoms": 0.04}, "gap_eV": {"r²SCAN+rVV10": 1.94, "HSE06-D3(BJ)": 2.38}, "dipole_e_Å": 0.45, "other_bonds_since_the_reactants": "Si107–Hf161 formed"}], "notes_on_the_results": {"doubts": ["By the path's end, Si107–Hf161 formed, and Hf161–O198 parted too. The energies include that."]}}, {"sort": "exchange of its OiPr with the face's Si–H", "equation": "Si–H* + Hf(OiPr)₄ → Si–Hf(OiPr)₃* + iPrOH", "reacting_bonds": {"where_the_path's_search_began": "at a SiH bonded to three Si, with that group's own hydrogen", "bonds_to_form": ["H145–O198", "Hf161–Si97"], "bonds_to_break": ["Si97–H145"], "bonds_free_to_break_or_stay": ["Hf161–O198"]}, "outcome": "One saddle was found on the path.", "values": [{"quantity": "barrier, from the bound molecule to the highest saddle", "eV": {"r²SCAN+rVV10": 1.1, "HSE06-D3(BJ)": 1.06, "optB88-vdW": 1.16, "rev-vdW-DF2": 1.06, "ωB97M-V": 1.3, "r²SCAN+rVV10 on a finer k-mesh": 1.1}, "agreement": "The slab's 5 methods with dispersion span 0.24 eV, or 22% of r²SCAN+rVV10's value."}, {"quantity": "energy of the highest saddle, from the reactants apart", "eV": {"r²SCAN+rVV10": 0.35, "HSE06-D3(BJ)": 0.12, "optB88-vdW": 0.12, "rev-vdW-DF2": 0.33, "ωB97M-V": 0.39, "r²SCAN+rVV10 on a finer k-mesh": 0.35}, "agreement": "The slab's 5 methods with dispersion agree on the sign, and span 0.27 eV, or 77% of r²SCAN+rVV10's value."}, {"quantity": "reaction energy with all the products on the surface, from the reactants apart", "eV": {"r²SCAN+rVV10": -0.01, "HSE06-D3(BJ)": -0.22, "optB88-vdW": -0.19, "rev-vdW-DF2": 0.06, "ωB97M-V": -0.13, "r²SCAN+rVV10 on a finer k-mesh": -0.01}, "agreement": "The slab's 5 methods with dispersion disagree on the sign, and span 0.28 eV."}, {"quantity": "reaction energy with the by-product in the gas, from the reactants apart", "eV": {"r²SCAN+rVV10": 0.57, "HSE06-D3(BJ)": 0.25, "optB88-vdW": 0.37, "rev-vdW-DF2": 0.49, "ωB97M-V": 0.49, "r²SCAN+rVV10 on a finer k-mesh": 0.57}, "agreement": "The slab's 5 methods with dispersion agree on the sign, and span 0.32 eV, or 56% of r²SCAN+rVV10's value."}, {"quantity": "desorption energy of the by-product, which includes the surface's relaxation afterwards, with no barrier searched for", "eV": {"r²SCAN+rVV10": 0.58, "HSE06-D3(BJ)": 0.47, "optB88-vdW": 0.56, "rev-vdW-DF2": 0.43, "ωB97M-V": 0.62, "r²SCAN+rVV10 on a finer k-mesh": 0.58}, "agreement": "The slab's 5 methods with dispersion agree on the sign, and span 0.19 eV, or 33% of r²SCAN+rVV10's value."}], "notes": ["HSE06-D3(BJ)'s values are less sure, since the program warned of the saddle (dispersion reference change)."], "states": [{"state": "the saddle", "is": "a saddle", "energy_eV": 0.35, "lengths_Å": {"H145–O198": 1.12, "Hf161–Si97": 3.66, "Si97–H145": 1.94, "Hf161–O198": 2.09}, "angles_deg": {"Si97–H145–O198": 163, "Hf161–O198–H145": 97, "H145–Si97–Hf161": 40, "O198–Hf161–Si97": 56}, "imaginary_wavenumber_per_cm": 136, "bonded_neighbours_Å": {"Si97": "Si87 2.37, Si81 2.37, Si107 2.42", "H145": "O198 1.12", "Hf161": "O165 1.89, O187 1.90, O176 1.90, O198 2.09", "O198": "H145 1.12, C196 1.46, Hf161 2.09"}, "loewdin_charges_e": {"Si97": -0.26, "H145": 0.25, "Hf161": 1.49, "O198": -0.51, "mean of all atoms": 0.04}, "gap_eV": {"r²SCAN+rVV10": 1.86, "HSE06-D3(BJ)": 2.3}, "dipole_e_Å": 1.25}, {"state": "the path's end", "is": "a minimum", "energy_eV": -0.01, "lengths_Å": {"H145–O198": 0.97, "Hf161–Si97": 2.93, "Si97–H145": 2.7, "Hf161–O198": 2.25}, "bonded_neighbours_Å": {"Si97": "Si87 2.38, Si81 2.38, Si107 2.43, Hf161 2.93", "H145": "O198 0.97", "Hf161": "O176 1.90, O165 1.91, O187 1.94, O198 2.25, Si97 2.93", "O198": "H145 0.97, C196 1.48, Hf161 2.25"}, "loewdin_charges_e": {"Si97": -0.31, "H145": 0.41, "Hf161": 1.4, "O198": -0.5, "mean of all atoms": 0.04}, "gap_eV": {"r²SCAN+rVV10": 1.93, "HSE06-D3(BJ)": 2.37}, "dipole_e_Å": 0.95}, {"state": "the surface after the step", "is": "a minimum", "lengths_Å": {"Hf161–Si97": 2.71}, "bonded_neighbours_Å": {"Si97": "Si87 2.36, Si81 2.36, Si107 2.42, Hf161 2.71", "Hf161": "O176 1.90, O165 1.90, O187 1.90, Si97 2.71"}, "loewdin_charges_e": {"Si97": -0.26, "Hf161": 1.33, "mean of all atoms": 0.04}, "gap_eV": {"r²SCAN+rVV10": 1.98, "HSE06-D3(BJ)": 2.41}, "band_edges_from_the_vacuum_eV": {"r²SCAN+rVV10": {"highest_filled": -4.86, "lowest_empty": -2.88}, "HSE06-D3(BJ)": {"highest_filled": -5.11, "lowest_empty": -2.7}}, "dipole_e_Å": 0.75}]}], "other_sorts_that_were_searched": [{"sort": "scission of its Hf–OiPr bond", "equation": "Hf(OiPr)₄ → Hf(OiPr)₃* + OiPr*", "outcome": "The potential ranked it behind those above, so DFT didn't follow it."}], "rates": {"about": "Rates are by transition-state theory, from each named method's energies on r²SCAN+rVV10's structures, with a value for each temperature. The spread is the range of the methods' logarithms. rev-vdW-DF2 and optB88-vdW are close kin, so their agreement shows little. Gases are ideal, with their translation, rigid rotation, symmetry number and spin. Calculated vibrations are r²SCAN+rVV10's harmonic ones, of the whole molecule and of the surface's light atoms that it engages. A small imaginary one counts as real, and any under 50 cm⁻¹ is raised to that. Estimated vibrations come from a rule of ours, which turns a gas's rigid motions into soft vibrations and is fitted to calculated ones, so their prefactors are only typical ones. On 919 calculated states, most of them outside that fit, it misses the free energy's thermal part by 12% on average (about 13-fold in a rate at 280 °C), and by far more with bulky ligands, so it's shifted to match a like calculated state where there is one. Every site is taken to cover 0.2 nm², to match the calculated one, to ignore its neighbours and to trap each molecule that strikes it while it's empty. Desorption follows from that by detailed balance. “At once” marks a constant over kT/h, about 10¹³ s⁻¹, where this theory fails and no spread is given. A reaction's rate is how fast an unreacted site is converted for good, if that were its only reaction. A product can fall back until its by-product leaves, or until a further step uses it up, which is assumed to take a second. Only the time that a site spends unreacted is counted, so a rate can exceed that step's. The rate includes the wait for a molecule, so it can't exceed the collisions, and methods that all reach that limit may still differ on the barrier. Tunnelling, other conformers and a weakly bound molecule's free gliding are left out, so the spread isn't the whole error. These are single steps on an ideal face, and not rates of growth.", "celsius": [150, 250, 350, 450], "gas_pressure_Pa": 10, "log10_collisions_with_a_site_per_second": [4.1, 4.1, 4.0, 4.0], "the_whole_molecule": {"vibrations": "calculated", "entropy_of_adsorption_J_per_mol_K_at_250_C_and_1_bar": -222, "desorption": {"log10_rate_constant_per_second": {"r²SCAN+rVV10": [11.6, "at once", "at once", "at once"], "rev-vdW-DF2": [11.8, "at once", "at once", "at once"], "optB88-vdW": [8.2, 10.3, 11.8, 12.8], "HSE06-D3(BJ)": [9.3, 11.3, 12.6, "at once"], "ωB97M-V": [9.6, 11.5, 12.7, "at once"], "spread": [3.6, null, null, null]}}, "log10_share_of_sites_taken_if_it_did_not_react": {"r²SCAN+rVV10": [-7.5, -9.1, -10.1, -10.8], "rev-vdW-DF2": [-7.7, -9.2, -10.2, -11.0], "optB88-vdW": [-4.1, -6.3, -7.8, -8.8], "HSE06-D3(BJ)": [-5.2, -7.2, -8.6, -9.5], "ωB97M-V": [-5.5, -7.4, -8.7, -9.6], "spread": [3.6, 2.9, 2.4, 2.2]}}, "reactions": [{"equation": "Si–H* + Hf(OiPr)₄ → Si–OiPr* + HfH(OiPr)₃", "vibrations": "calculated", "over_its_transition_state_from_the_bound_molecule": {"log10_prefactor_per_second_at_250_C": 11.9, "arrhenius_activation_energy_eV_at_250_C": {"r²SCAN+rVV10": 0.92, "rev-vdW-DF2": 0.92, "optB88-vdW": 0.94, "HSE06-D3(BJ)": 1.0, "ωB97M-V": 0.99}, "log10_rate_constant_per_second": {"r²SCAN+rVV10": [0.9, 3.0, 4.4, 5.5], "rev-vdW-DF2": [0.8, 3.0, 4.4, 5.4], "optB88-vdW": [0.7, 2.8, 4.3, 5.3], "HSE06-D3(BJ)": [-0.1, 2.2, 3.8, 4.9], "ωB97M-V": [0.0, 2.3, 3.8, 4.9], "spread": [1.0, 0.8, 0.6, 0.6]}}, "log10_reverse_rate_constant_per_second": {"r²SCAN+rVV10": [5.4, 6.9, 7.8, 8.5], "rev-vdW-DF2": [6.1, 7.4, 8.3, 8.9], "optB88-vdW": [5.8, 7.2, 8.1, 8.8], "HSE06-D3(BJ)": [4.3, 6.0, 7.1, 7.9], "ωB97M-V": [3.5, 5.3, 6.5, 7.4], "spread": [2.6, 2.1, 1.8, 1.5]}, "desorption_of_its_by_product": {"log10_prefactor_per_second_at_250_C": 19.7, "arrhenius_activation_energy_eV_at_250_C": {"r²SCAN+rVV10": 1.04, "rev-vdW-DF2": 0.89, "optB88-vdW": 1.15, "HSE06-D3(BJ)": 1.17, "ωB97M-V": 1.17}, "log10_rate_constant_per_second": {"r²SCAN+rVV10": [7.3, 9.7, 11.3, 12.4], "rev-vdW-DF2": [9.0, 11.1, 12.4, "at once"], "optB88-vdW": [6.0, 8.6, 10.4, 11.6], "HSE06-D3(BJ)": [5.7, 8.4, 10.2, 11.5], "ωB97M-V": [5.7, 8.4, 10.2, 11.5], "spread": [3.3, 2.7, 2.2, null]}}, "log10_chance_that_a_colliding_molecule_reacts_before_it_leaves": {"r²SCAN+rVV10": [-10.7, -10.1, -9.7, -9.4], "rev-vdW-DF2": [-11.0, -10.3, -9.9, -9.5], "optB88-vdW": [-7.7, -7.5, -7.5, -7.5], "HSE06-D3(BJ)": [-9.4, -9.1, -8.8, -8.6], "ωB97M-V": [-9.5, -9.2, -8.9, -8.7], "spread": [3.3, 2.8, 2.4, 2.0]}, "log10_rate_per_site_per_second_if_it_were_the_only_reaction": {"r²SCAN+rVV10": [-6.6, -6.0, -5.7, -5.4], "rev-vdW-DF2": [-6.9, -6.3, -5.9, -5.5], "optB88-vdW": [-3.6, -3.5, -3.5, -3.5], "HSE06-D3(BJ)": [-5.3, -5.0, -4.8, -4.6], "ωB97M-V": [-5.4, -5.1, -4.9, -4.7], "spread": [3.3, 2.8, 2.4, 2.0]}}, {"equation": "Hf(OiPr)₄ → HfC₁₂H₂₈O₄(H)*, with what it took from the face in brackets", "note": "By r²SCAN+rVV10 at 150 °C its product mostly falls back, so its rate rests on the assumed further step, and would be higher if that is quicker.", "vibrations": "calculated and estimated", "over_its_transition_state_from_the_bound_molecule": {"log10_prefactor_per_second_at_250_C": 11.9, "log10_rate_constant_per_second": {"r²SCAN+rVV10": [0.9, 3.0, 4.4, 5.5], "rev-vdW-DF2": [0.9, 3.0, 4.4, 5.5], "optB88-vdW": [0.8, 2.9, 4.4, 5.4], "HSE06-D3(BJ)": [0.0, 2.3, 3.8, 4.9], "ωB97M-V": [0.1, 2.3, 3.9, 5.0], "spread": [0.9, 0.7, 0.6, 0.6]}}, "log10_rate_per_site_per_second_if_it_were_the_only_reaction": {"r²SCAN+rVV10": [-11.5, -12.5, -13.2, -13.7], "rev-vdW-DF2": [-12.4, -13.3, -13.8, -14.2], "optB88-vdW": [-8.6, -10.2, -11.3, -12.0], "HSE06-D3(BJ)": [-9.1, -10.6, -11.6, -12.3], "ωB97M-V": [-8.5, -10.1, -11.2, -11.9], "spread": [3.9, 3.2, 2.6, 2.3]}}, {"equation": "Si–H* + Hf(OiPr)₄ → Si–Hf(OiPr)₃* + iPrOH", "vibrations": "calculated and estimated", "over_its_transition_state_from_the_bound_molecule": {"log10_prefactor_per_second_at_250_C": 12.9, "log10_rate_constant_per_second": {"r²SCAN+rVV10": [-0.2, 2.3, 4.0, 5.2], "rev-vdW-DF2": [0.2, 2.6, 4.2, 5.4], "optB88-vdW": [-1.0, 1.7, 3.5, 4.8], "HSE06-D3(BJ)": [0.2, 2.7, 4.3, 5.5], "ωB97M-V": [-2.7, 0.3, 2.3, 3.8], "spread": [2.9, 2.4, 2.0, 1.7]}}, "log10_rate_per_site_per_second_if_it_were_the_only_reaction": {"r²SCAN+rVV10": [-8.6, -7.4, -6.6, -6.0], "rev-vdW-DF2": [-7.9, -6.9, -6.2, -5.7], "optB88-vdW": [-6.2, -5.4, -4.9, -4.6], "HSE06-D3(BJ)": [-5.1, -4.7, -4.4, -4.2], "ωB97M-V": [-8.3, -7.2, -6.5, -6.0], "spread": [3.5, 2.7, 2.2, 1.8]}}]}, "run_times": ["placing of the adsorbate's starts, by geometry alone: 11 s on 4 vCPUs (Intel Xeon).", "relaxations with a learned potential, and not DFT, 2 runs (205 atoms): 1 to 80 s each on one shared H100.", "anneals by molecular dynamics, and relaxations with a learned potential, and not DFT, 4 runs (170 to 205 atoms): 27 to 69 s each on one shared H100.", "search for poses with the learned potential PET-MAD-S 1.6.0 and D3 (205 atoms): 3,235 s on 16 vCPUs (AMD EPYC).", "r²SCAN+rVV10 relaxation, with the learned potential PET-MAD choosing the steps, 16 runs (160 to 205 atoms): 79 to 2,098 s each on 16 vCPUs (AMD EPYC, Intel Xeon).", "r²SCAN+rVV10 single point, with a search for lower electronic states, 20 runs (160 to 205 atoms): 178 to 1,181 s each on 16 vCPUs (AMD EPYC, Intel Xeon).", "r²SCAN+rVV10 relaxation of a molecule in the DFT code, with the learned potential PET-MAD choosing the steps, 2 runs (35 to 45 atoms): 133 to 260 s each on 16 vCPUs (AMD EPYC, Intel Xeon).", "r²SCAN+rVV10 single point of a molecule in the DFT code, with a search for lower electronic states, 4 runs (35 to 45 atoms): 63 to 126 s each on 16 vCPUs (AMD EPYC, Intel Xeon).", "search for the step's paths with the learned potential PET-MAD and D3(BJ), 3 runs (205 atoms): 5,427 to 13,829 s each on 32 vCPUs (AMD EPYC, Intel Xeon).", "first guesses at the step's saddles with the learned potential PET-MAD and D3(BJ), 3 runs (205 atoms): 802 to 974 s each on 16 vCPUs (AMD EPYC, Intel Xeon).", "searches for saddles and their ends with a learned potential, and not DFT, 9 runs (205 atoms): 21 to 465 s each on one shared H100.", "turning groups about their bonds, with no energies, 3 runs: 4 to 7 s each on 4 vCPUs (AMD EPYC, Intel Xeon).", "checks of the proposed structures with the learned potential PET-MAD and D3(BJ), 3 runs (205 atoms): 398 to 751 s each on 8 vCPUs (AMD EPYC, Intel Xeon).", "r²SCAN+rVV10 search for saddles and their ends in the DFT code, with the learned potential PET-MAD choosing the steps, 3 runs (205 atoms): 2,754 to 10,988 s each on 32 vCPUs (AMD EPYC, Intel Xeon).", "rev-vdW-DF2 single point of a molecule in the DFT code, with a search for lower electronic states, 2 runs (35 to 45 atoms): 51 to 77 s each on 16 vCPUs (AMD EPYC, Intel Xeon).", "optB88-vdW single point of a molecule in the DFT code, with a search for lower electronic states, 2 runs (35 to 45 atoms): 54 to 112 s each on 16 vCPUs (AMD EPYC, Intel Xeon).", "HSE06-D3(BJ) single point of a molecule in the DFT code, with a search for lower electronic states (45 atoms): 15 s on one H200.", "ωB97M-V single point of a molecule in the DFT code, with a search for lower electronic states (45 atoms): 24 s on one H200.", "HSE06-D3(BJ) single point of a molecule in the DFT code, with a search for lower electronic states (35 atoms): 155 s on 16 vCPUs (Intel Xeon).", "ωB97M-V single point of a molecule in the DFT code, with a search for lower electronic states (35 atoms): 536 s on 16 vCPUs (Intel Xeon).", "rev-vdW-DF2 single point, with a search for lower electronic states, 2 runs (160 to 205 atoms): 148 to 417 s each on 16 vCPUs (AMD EPYC, Intel Xeon).", "optB88-vdW single point, with a search for lower electronic states, 2 runs (160 to 205 atoms): 149 to 189 s each on 16 vCPUs (AMD EPYC).", "HSE06-D3(BJ) single point, with a search for lower electronic states (160 atoms): 28 s on one H200.", "ωB97M-V single point, with a search for lower electronic states (160 atoms): 195 s on one H200.", "r²SCAN+rVV10 single point, with a search for lower electronic states, 2 runs (160 to 205 atoms): 972 to 983 s each on 32 vCPUs (Intel Xeon).", "rev-vdW-DF2 single points on 4 structures in the DFT code, with a search for lower electronic states, 2 runs (205 atoms): 2,074 to 2,547 s each on 16 vCPUs (Intel Xeon).", "optB88-vdW single points on 4 structures in the DFT code, with a search for lower electronic states, 2 runs (205 atoms): 931 to 2,226 s each on 16 vCPUs (Intel Xeon).", "HSE06-D3(BJ) single points on 4 structures in the DFT code, with a search for lower electronic states, 2 runs (205 atoms): 2,731 to 4,855 s each on 32 vCPUs (AMD EPYC, Intel Xeon).", "a run of the DFT code that needed more memory, 4 runs (170 to 205 atoms): 2,488 to 5,096 s each on 32 vCPUs (AMD EPYC, Intel Xeon).", "a run of the DFT code that needed more memory, 3 runs (205 atoms): 3,127 to 16,627 s each on 60 vCPUs (AMD EPYC).", "ωB97M-V single points on 4 structures in the DFT code, with a search for lower electronic states (205 atoms): 31,423 s on 32 vCPUs (AMD EPYC).", "r²SCAN+rVV10 single points on 4 structures in the DFT code, with a search for lower electronic states, 2 runs (205 atoms): 1,793 to 1,908 s each on 32 vCPUs (AMD EPYC).", "r²SCAN+rVV10 relaxation of a molecule in the DFT code, with the learned potential PET-MAD choosing the steps (12 atoms): 44 s on 8 vCPUs (AMD EPYC).", "r²SCAN+rVV10 single point of a molecule in the DFT code, with a search for lower electronic states, 2 runs (12 atoms): 42 to 77 s each on 8 vCPUs (AMD EPYC, Intel Xeon).", "rev-vdW-DF2 single point of a molecule in the DFT code, with a search for lower electronic states (12 atoms): 34 s on 8 vCPUs (Intel Xeon).", "optB88-vdW single point of a molecule in the DFT code, with a search for lower electronic states (12 atoms): 35 s on 8 vCPUs (Intel Xeon).", "HSE06-D3(BJ) single point of a molecule in the DFT code, with a search for lower electronic states (12 atoms): 72 s on 8 vCPUs (Intel Xeon).", "ωB97M-V single point of a molecule in the DFT code, with a search for lower electronic states (12 atoms): 159 s on 8 vCPUs (Intel Xeon).", "ωB97M-V single points on 4 structures in the DFT code, with a search for lower electronic states (205 atoms): 26,959 s on 60 vCPUs (Intel Xeon).", "rev-vdW-DF2 single points on 3 structures in the DFT code, with a search for lower electronic states (205 atoms): 818 s on 16 vCPUs (Intel Xeon).", "optB88-vdW single points on 3 structures in the DFT code, with a search for lower electronic states (205 atoms): 938 s on 16 vCPUs (AMD EPYC).", "HSE06-D3(BJ) single points on 3 structures in the DFT code, with a search for lower electronic states (205 atoms): 2,192 s on 32 vCPUs (AMD EPYC).", "ωB97M-V single points on 3 structures in the DFT code, with a search for lower electronic states (205 atoms): 22,590 s on 32 vCPUs (AMD EPYC).", "r²SCAN+rVV10 single points on 3 structures in the DFT code, with a search for lower electronic states (205 atoms): 4,727 s on 32 vCPUs (Intel Xeon).", "r²SCAN+rVV10 force constants by finite differences in the DFT code, 34 runs (35 to 205 atoms): 375 to 7,987 s each on 16 vCPUs (AMD EPYC, Intel Xeon).", "HSE06-D3(BJ) single point, with a search for lower electronic states (205 atoms): 1,133 s on 32 vCPUs (AMD EPYC).", "ωB97M-V single point, with a search for lower electronic states (205 atoms): 7,717 s on 32 vCPUs (AMD EPYC)."]}